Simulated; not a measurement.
{"formula": "BeS", "space_group": "F-43m", "property": "the band gap in LAK, TASK, mTASK or HLE17, semilocal stand-ins for a hybrid", "method": {"name": "a meta-GGA made for gaps, starting from the crystal as relaxed in r²SCAN", "program": "VASP 6.6.1", "settings": {"functional": "LAK"}, "run_in": "LAK", "in_general": "Each meta-GGA is self-consistent on the ground state's structure and magnetic order, without spin–orbit coupling. In our tests against measured gaps, mean errors for s–p semiconductors and wide-gap insulators were: TASK +0.1 and −0.5 eV, mTASK +0.4 and +0.5, LAK −0.2 and −2.4, HLE17 −0.3 and −1.7, and r²SCAN −0.6 and −2.5. All were low for oxides with empty d shells, and TASK averaged −0.7 in oxides and fluorides. VASP gives the levels, and our own scripts find the band edges. Any check in GPAW calls Libxc through a wrapper of our own for LAK and HLE17, and makes some of its PAW files afresh."}, "values": {"band_gap_in_LAK_in_eV": 4.1, "excess_of_the_least_direct_gap_over_the_band_gap_in_LAK_in_eV": 2.43}, "structure": {"cell": {"a": 4.869}, "sites": [["Be", "4a", 0, 0, 0], ["S", "4c", 0.25, 0.25, 0.25]], "relaxed_in": "r²SCAN", "starting_structure": "a measured one from the Crystallography Open Database"}, "notes_on_the_results": {"notes": ["Band gap in LAK, by VASP, on the structure that r²SCAN gave: 4.10 eV, indirect, from Γ to X. The least direct gap is 6.53 eV, at Γ.", "Band gap in r²SCAN itself, by our DFT code in the ground state: 3.59 eV, indirect, from Γ to X."]}, "run_times": {"this_calculation": ["VASP, LAK ground state and band-edge search (2 atoms, 7×7×7 k-mesh): 43 s on 16 vCPUs (AMD EPYC)."]}}